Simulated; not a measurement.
{"formula": "CHLiO2", "space_group": "C2/c", "property": "refractive index and optical absorption", "method": {"name": "r²SCAN+rVV10 by independent particles, moved to HSE06's gap, without excitons, local fields, phonons or spin–orbit coupling", "program": "dft", "known_error": "In our tests on 54 crystals with direct gaps over 1.2 eV, it missed the refractive index measured below the gap by 3% on average, while Abbe numbers were about a quarter too high, and absorption near the edge was often only half the measured."}, "notes": ["The onsets share the error of HSE06's gap. In our tests on 19 crystals other than halides to which it gave over 6 eV, HSE06 missed the measured gap, mostly an edge of absorption, by 0.65 eV on average, and was usually too narrow.", "The remaining notes are on the crystal's structure and ground state.", "The gap in r²SCAN+rVV10 is typically 20 to 30% too narrow, by our tests."], "values": {"refractive_index_at_long_wavelengths": 1.47, "electronic_permittivity": 2.15, "refractive_index_at_589_nm": 1.48, "refractive_index_at_589_nm_by_polarisation": {"at 37° from a": 1.46, "along b": 1.47, "at 47° from c": 1.5}, "birefringence_at_long_wavelengths": 0.033, "birefringence_at_589_nm": 0.034, "abbe_number": 55, "onset_of_direct_absorption_at_1_per_μm_eV": 7.02, "onset_above_band_gap_eV": 0.14, "onset_of_direct_absorption_at_10_per_μm_eV": 7.2, "direct_absorption_at_589_nm_per_μm": 0, "efficiency_of_an_ideal_solar_cell_0.5_μm_thick_by_direct_absorption_percent": 0.0}, "structure": {"cell": {"a": 11.909, "b": 11.904, "c": 13.282, "beta": 99.79}, "sites": [["Li", "8f", 0.0024, 0.1699, 0.0049], ["Li", "8f", 0.0055, 0.4047, 0.9112], ["Li", "8f", 0.0826, 0.024, 0.158], ["Li", "8f", 0.1669, 0.4434, 0.7501], ["H", "8f", 0.0734, 0.2965, 0.1871], ["H", "8f", 0.1657, 0.1795, 0.7665], ["H", "8f", 0.2311, 0.1166, 0.4248], ["H", "8f", 0.2322, 0.3597, 0.0324], ["C", "8f", 0.0516, 0.3616, 0.1274], ["C", "8f", 0.1111, 0.2086, 0.6954], ["C", "8f", 0.1588, 0.0884, 0.3666], ["C", "8f", 0.2514, 0.1076, 0.0417], ["O", "8f", 0.0097, 0.3284, 0.0393], ["O", "8f", 0.0607, 0.0971, 0.3878], ["O", "8f", 0.0685, 0.1343, 0.6331], ["O", "8f", 0.0713, 0.462, 0.1528], ["O", "8f", 0.0962, 0.312, 0.6836], ["O", "8f", 0.1499, 0.1045, 0.0551], ["O", "8f", 0.1635, 0.4233, 0.8949], ["O", "8f", 0.1821, 0.0506, 0.2843]], "relaxed_in": "r²SCAN+rVV10", "starting_structure": "a measured one from the Crystallography Open Database"}, "ground_state": {"method": "r²SCAN+rVV10", "program": "dft", "energy_above_hull_meV_per_atom": 127, "magnetic_order": "none"}, "notes_on_the_results": {"notes": ["Every transition is moved up by 1.34 eV, which makes the least direct gap 6.91 eV, as in HSE06. The band gap in HSE06 is 6.88 eV, and without phonons nothing is absorbed between the two.", "The transition across r²SCAN+rVV10's least direct gap, at Γ, is weak: its Kane energy 2|p|²/m is 0.02 eV, as a mean over polarisations. That is summed over the 2 transitions within about 0.03 eV of the lowest. The first transition at that point whose mean Kane energy is 1 eV or more lies 0.84 eV higher.", "The polarisations' onsets lie close together: their spread, from where one reaches 1 per μm to where all do, is 0.05 eV.", "Up to 14 eV, the mean ε₂, smoothed by 0.1 eV, has peaks of 2.6 at 8.1 eV and 1.6 at 11.2 eV."]}, "run_times": {"this_property": ["HSE06 single point with band energies (80 atoms, 9 k-points, bands at 5 k-points): 33 s on 32 vCPUs (AMD EPYC).", "r²SCAN+rVV10 single point with independent-particle optics (80 atoms, 24 k-points, 12-point k-mesh for the optics, 385 bands, k·p interpolation between the k-points): 60 s on 16 vCPUs (AMD EPYC).", "r²SCAN+rVV10 single point with independent-particle optics (80 atoms, 24 k-points, 1 k-point for the optics, 149 empty bands): 61 s on 16 vCPUs (AMD EPYC).", "Together these used 50 vCPU-minutes."]}}